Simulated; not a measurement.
{"series": "Crystals in P6_3/mmc with 2 Ba, 2 Zn and 2 X in the primitive cell: Hall coefficients", "what_changes": "the element X, and at times its site or the structure's type", "about": "These values are gathered from the members' own records, and the series may have further members that aren't given here. A pair of members is compared in the methods that have both. The methods disagree on it if two put it in opposite orders, each by more than any stated margin, and it's otherwise too close to tell if one is within that margin. Signs are counted likewise. A percentage is null where the mean size is within the margin. Agreement between methods doesn't show that they're right.", "quantities": [{"quantity": "the mean weak-field Hall coefficient at 295 K, for equal mean free paths, in 1e-10 m³/C", "methods_and_checks": ["Plane-wave PAW DFT, on perfect crystals at zero pressure, some of which may really be disordered, or stable only at another pressure or temperature. The main method is r²SCAN. Every method takes the main one's 0 K lattice. The transport is semiclassical, and the scattering isn't calculated: all states are assumed to have equal paths. The mean is a third of the Hall tensor's trace, and is negative for electrons. Our Hall coefficients missed their lab check, which was fixed beforehand for equal paths. In 15 nonmagnetic compounds at room temperature, two of them silicides and none an aluminide, the main method's differed from the measured ones by a median 59%, with one sign wrong, and 5 of 14 elements' signs were wrong too. For equal times the compounds' differed by 57%, with no sign wrong. With the phonons' own scattering they differed by 39%, with no sign wrong, in the 14 that gave a value. Most of the measurements are of films or were read off figures, and three doubtful ones were left out. Other studies of three of our worst misses, which we looked for only afterwards, differ from those used by up to tenfold and lie nearer to ours, so these figures may overstate our errors up to twofold."], "members": [{"member": "BaZnSi (P6_3/mmc)", "note": "The mean Hall coefficient's sign depends on the scattering: r²SCAN's for equal paths is the opposite of that for equal times, and so may be wrong. In r²SCAN its bands' parts of the mean Hall coefficient for equal paths nearly cancel, so unequal scattering could change even its sign. In r²SCAN its ρλ differs 2.5-fold between directions, so a polycrystal's Hall coefficient can lie far from this mean.", "r²SCAN": -11.7, "PBEsol": -8.63, "LAK": -15.1, "HSE06": -16.7, "r²SCAN with spin–orbit coupling": -12.1}, {"member": "BaZnGe (P6_3/mmc)", "note": "The mean Hall coefficient's sign depends on the scattering: r²SCAN's for equal paths is the opposite of that for equal times, and so may be wrong. In r²SCAN its bands' parts of the mean Hall coefficient for equal paths nearly cancel, so unequal scattering could change even its sign. In r²SCAN its ρλ differs 2.4-fold between directions, so a polycrystal's Hall coefficient can lie far from this mean.", "r²SCAN": -15.5, "PBEsol": -11.0, "LAK": -17.9, "HSE06": -22.8, "r²SCAN with spin–orbit coupling": -16.7}, {"member": "BaZnSn (P6_3/mmc)", "note": "The mean Hall coefficient's sign depends on the scattering: r²SCAN's for equal paths is the opposite of that for equal times, and so may be wrong. In r²SCAN its bands' parts of the mean Hall coefficient for equal paths nearly cancel, so unequal scattering could change even its sign. In r²SCAN its ρλ differs 2.4-fold between directions, so a polycrystal's Hall coefficient can lie far from this mean.", "r²SCAN": -20.8, "PBEsol": -14.3, "LAK": -23.0, "HSE06": -32.2, "r²SCAN with spin–orbit coupling": -24.8}, {"member": "BaZnPb (P6_3/mmc)", "note": "In HSE06 its Fermi surface is small, so a slight shift of its bands or slight doping could change these values greatly. For a field along at least one axis, the Hall coefficient's sign depends on the scattering. In r²SCAN its ρλ differs 2.5-fold between directions, so a polycrystal's Hall coefficient can lie far from this mean. In HSE06 the Hall tensor's terms change sharply with energy, which our row of energies may not resolve, so at 295 K it may be 10% off or more. ", "r²SCAN": -58.5, "PBEsol": -44.8, "LAK": -49.8, "HSE06": -79.9, "r²SCAN with spin–orbit coupling": -52.0}], "agreement": {"margin": 0.05, "all methods": {"on_each_member's_sign": {"agree": 4, "disagree": 0}, "on_each_pair's_order": {"agree": 6, "disagree": 0}}, "PBEsol against r²SCAN": {"on_each_member's_sign": {"agree": 4, "disagree": 0}, "on_each_pair's_order": {"agree": 6, "disagree": 0}, "mean_difference": 6.94, "mean_absolute_difference_as_percent_of_the_mean_size": 26.1, "mean_absolute_difference_in_changes_between_members_as_percent_of_their_mean_size": 23.3}, "LAK against r²SCAN": {"on_each_member's_sign": {"agree": 4, "disagree": 0}, "on_each_pair's_order": {"agree": 6, "disagree": 0}, "mean_difference": 0.175, "mean_absolute_difference_as_percent_of_the_mean_size": 15.7, "mean_absolute_difference_in_changes_between_members_as_percent_of_their_mean_size": 25.1}, "HSE06 against r²SCAN": {"on_each_member's_sign": {"agree": 4, "disagree": 0}, "on_each_pair's_order": {"agree": 6, "disagree": 0}, "mean_difference": -11.3, "mean_absolute_difference_as_percent_of_the_mean_size": 42.3, "mean_absolute_difference_in_changes_between_members_as_percent_of_their_mean_size": 36.6}, "r²SCAN with spin–orbit coupling against r²SCAN": {"on_each_member's_sign": {"agree": 4, "disagree": 0}, "on_each_pair's_order": {"agree": 6, "disagree": 0}, "mean_difference": 0.225, "mean_absolute_difference_as_percent_of_the_mean_size": 11.4, "mean_absolute_difference_in_changes_between_members_as_percent_of_their_mean_size": 22.2}}}, {"quantity": "the mean weak-field Hall coefficient at 295 K, for equal relaxation times, in 1e-10 m³/C", "methods_and_checks": ["Plane-wave PAW DFT, on perfect crystals at zero pressure, some of which may really be disordered, or stable only at another pressure or temperature. The main method is r²SCAN. Every method takes the main one's 0 K lattice. The transport is semiclassical, and the scattering isn't calculated: all states are assumed to have equal times. The mean is a third of the Hall tensor's trace, and is negative for electrons. Our Hall coefficients missed their lab check, which was fixed beforehand for equal paths. In 15 nonmagnetic compounds at room temperature, two of them silicides and none an aluminide, the main method's differed from the measured ones by a median 59%, with one sign wrong, and 5 of 14 elements' signs were wrong too. For equal times the compounds' differed by 57%, with no sign wrong. With the phonons' own scattering they differed by 39%, with no sign wrong, in the 14 that gave a value. Most of the measurements are of films or were read off figures, and three doubtful ones were left out. Other studies of three of our worst misses, which we looked for only afterwards, differ from those used by up to tenfold and lie nearer to ours, so these figures may overstate our errors up to twofold."], "members": [{"member": "BaZnSi (P6_3/mmc)", "note": "The mean Hall coefficient's sign depends on the scattering: r²SCAN's for equal paths is the opposite of that for equal times, and so may be wrong. In r²SCAN its bands' parts of the mean Hall coefficient for equal paths nearly cancel, so unequal scattering could change even its sign. In r²SCAN its ρλ differs 2.5-fold between directions, so a polycrystal's Hall coefficient can lie far from this mean.", "r²SCAN": 6.34, "PBEsol": 4.09, "LAK": 10.8, "HSE06": 12.4, "r²SCAN with spin–orbit coupling": 5.99}, {"member": "BaZnGe (P6_3/mmc)", "note": "The mean Hall coefficient's sign depends on the scattering: r²SCAN's for equal paths is the opposite of that for equal times, and so may be wrong. In r²SCAN its bands' parts of the mean Hall coefficient for equal paths nearly cancel, so unequal scattering could change even its sign. In r²SCAN its ρλ differs 2.4-fold between directions, so a polycrystal's Hall coefficient can lie far from this mean.", "r²SCAN": 21.3, "PBEsol": 13.9, "LAK": 27.8, "HSE06": 38.7, "r²SCAN with spin–orbit coupling": 18.6}, {"member": "BaZnSn (P6_3/mmc)", "note": "The mean Hall coefficient's sign depends on the scattering: r²SCAN's for equal paths is the opposite of that for equal times, and so may be wrong. In r²SCAN its bands' parts of the mean Hall coefficient for equal paths nearly cancel, so unequal scattering could change even its sign. In r²SCAN its ρλ differs 2.4-fold between directions, so a polycrystal's Hall coefficient can lie far from this mean.", "r²SCAN": 73.2, "PBEsol": 42.0, "LAK": 82.6, "HSE06": 142.0, "r²SCAN with spin–orbit coupling": 55.9}, {"member": "BaZnPb (P6_3/mmc)", "note": "In HSE06 its Fermi surface is small, so a slight shift of its bands or slight doping could change these values greatly. For a field along at least one axis, the Hall coefficient's sign depends on the scattering. In r²SCAN its ρλ differs 2.5-fold between directions, so a polycrystal's Hall coefficient can lie far from this mean. In HSE06 the Hall tensor's terms change sharply with energy, which our row of energies may not resolve, so at 295 K it may be 10% off or more. ", "r²SCAN": -101.0, "PBEsol": -56.8, "LAK": 86.4, "HSE06": 143.0, "r²SCAN with spin–orbit coupling": -48.1}], "agreement": {"margin": 0.05, "all methods": {"on_each_member's_sign": {"agree": 3, "disagree": 1}, "on_each_pair's_order": {"agree": 3, "disagree": 3}}, "PBEsol against r²SCAN": {"on_each_member's_sign": {"agree": 4, "disagree": 0}, "on_each_pair's_order": {"agree": 6, "disagree": 0}, "mean_difference": 0.837, "mean_absolute_difference_as_percent_of_the_mean_size": 42.1, "mean_absolute_difference_in_changes_between_members_as_percent_of_their_mean_size": 43.0}, "LAK against r²SCAN": {"on_each_member's_sign": {"agree": 3, "disagree": 1}, "on_each_pair's_order": {"agree": 3, "disagree": 3}, "mean_difference": 51.9, "mean_absolute_difference_as_percent_of_the_mean_size": 102.9, "mean_absolute_difference_in_changes_between_members_as_percent_of_their_mean_size": 102.6}, "HSE06 against r²SCAN": {"on_each_member's_sign": {"agree": 3, "disagree": 1}, "on_each_pair's_order": {"agree": 3, "disagree": 3}, "mean_difference": 84.1, "mean_absolute_difference_as_percent_of_the_mean_size": 166.6, "mean_absolute_difference_in_changes_between_members_as_percent_of_their_mean_size": 142.4}, "r²SCAN with spin–orbit coupling against r²SCAN": {"on_each_member's_sign": {"agree": 4, "disagree": 0}, "on_each_pair's_order": {"agree": 6, "disagree": 0}, "mean_difference": 8.14, "mean_absolute_difference_as_percent_of_the_mean_size": 36.3, "mean_absolute_difference_in_changes_between_members_as_percent_of_their_mean_size": 39.6}}}, {"quantity": "the transverse magnetoresistance at 295 K, in 10 T and for a path of 10 nm, in %", "methods_and_checks": ["Plane-wave PAW DFT, on perfect crystals at zero pressure, some of which may really be disordered, or stable only at another pressure or temperature. The main method is r²SCAN. Every method takes the main one's 0 K lattice. The transport is semiclassical, and the scattering isn't calculated: all states are assumed to have equal paths. It's a mean over three axes at right angles, and has no lab check."], "members": [{"member": "BaZnSi (P6_3/mmc)", "r²SCAN": 1.5, "PBEsol": 1.2, "LAK": 1.6, "HSE06": 1.6, "r²SCAN with spin–orbit coupling": 2.0}, {"member": "BaZnGe (P6_3/mmc)", "r²SCAN": 1.6, "PBEsol": 1.5, "LAK": 1.5, "HSE06": 1.5, "r²SCAN with spin–orbit coupling": 2.3}, {"member": "BaZnSn (P6_3/mmc)", "note": "In r²SCAN the program warned that the magnetoresistance hadn't converged for some directions of the field.", "r²SCAN": 1.6, "PBEsol": 1.7, "LAK": 1.5, "HSE06": 1.9, "r²SCAN with spin–orbit coupling": 1.9}, {"member": "BaZnPb (P6_3/mmc)", "note": "In HSE06 its Fermi surface is small, so a slight shift of its bands or slight doping could change these values greatly.", "r²SCAN": 2.9, "PBEsol": 1.8, "LAK": 3.4, "HSE06": 4.4, "r²SCAN with spin–orbit coupling": 1.7}], "agreement": {"margin": 0.01, "all methods": {"on_each_member's_sign": {"agree": 4, "disagree": 0}, "on_each_pair's_order": {"agree": 0, "disagree": 6}}, "PBEsol against r²SCAN": {"on_each_member's_sign": {"agree": 4, "disagree": 0}, "on_each_pair's_order": {"agree": 5, "disagree": 0, "too_close_to_tell": 1}, "mean_difference": -0.35, "mean_absolute_difference_as_percent_of_the_mean_size": 21.1, "mean_absolute_difference_in_changes_between_members_as_percent_of_their_mean_size": 90.5}, "LAK against r²SCAN": {"on_each_member's_sign": {"agree": 4, "disagree": 0}, "on_each_pair's_order": {"agree": 3, "disagree": 2, "too_close_to_tell": 1}, "mean_difference": 0.1, "mean_absolute_difference_as_percent_of_the_mean_size": 10.5, "mean_absolute_difference_in_changes_between_members_as_percent_of_their_mean_size": 47.6}, "HSE06 against r²SCAN": {"on_each_member's_sign": {"agree": 4, "disagree": 0}, "on_each_pair's_order": {"agree": 4, "disagree": 1, "too_close_to_tell": 1}, "mean_difference": 0.45, "mean_absolute_difference_as_percent_of_the_mean_size": 26.3, "mean_absolute_difference_in_changes_between_members_as_percent_of_their_mean_size": 119.0}, "r²SCAN with spin–orbit coupling against r²SCAN": {"on_each_member's_sign": {"agree": 4, "disagree": 0}, "on_each_pair's_order": {"agree": 1, "disagree": 4, "too_close_to_tell": 1}, "mean_difference": 0.075, "mean_absolute_difference_as_percent_of_the_mean_size": 35.5, "mean_absolute_difference_in_changes_between_members_as_percent_of_their_mean_size": 140.5}}}]}